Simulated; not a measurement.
{"formula": "C12H34Gd2N2O26P4", "space_group": "P-1", "property": "refractive index and optical absorption", "method": {"name": "r²SCAN+rVV10 by independent particles, moved to HSE06's gap, without excitons, local fields, phonons or spin–orbit coupling", "program": "dft", "known_error": "We have no test on magnets, and in our tests on 54 other crystals with direct gaps over 1.2 eV, it missed the refractive index measured below the gap by 3% on average."}, "notes": ["In a magnet one shift for all transitions is crude, and those within an ion's own shell, which colour many such crystals, are missing. r²SCAN+rVV10 misplaces the f levels of Gd, so the transitions from or to them are unreliable.", "The remaining notes are on the crystal's structure and ground state.", "The gap in r²SCAN+rVV10 is typically 20 to 30% too narrow, by our tests.", "r²SCAN+rVV10 can choose the wrong magnetic order, or give one to a crystal that really has none."], "caution": "Some of these results are doubtful; see the notes after them.", "values": {"refractive_index_at_long_wavelengths": 1.59, "electronic_permittivity": 2.53, "refractive_index_at_589_nm": 1.6, "refractive_index_at_589_nm_by_polarisation": {"at 36° from a": 1.58, "at 30° from c": 1.61, "at 44° from b": 1.63}, "birefringence_at_long_wavelengths": 0.048, "birefringence_at_589_nm": 0.051, "abbe_number": 65, "onset_of_direct_absorption_at_1_per_μm_eV": 6.13, "onset_above_band_gap_eV": 0.57, "onset_of_direct_absorption_at_10_per_μm_eV": 6.47, "direct_absorption_at_589_nm_per_μm": 0, "efficiency_of_an_ideal_solar_cell_0.5_μm_thick_by_direct_absorption_percent": 0.0}, "structure": {"cell": {"a": 9.333, "b": 9.57, "c": 9.572, "alpha": 106.84, "beta": 98.37, "gamma": 110.51}, "sites": [["N", "2i", 0.2397, 0.3311, 0.1878], ["H", "2i", 0.0462, 0.1092, 0.1244], ["H", "2i", 0.1074, 0.235, 0.9597], ["H", "2i", 0.1586, 0.1876, 0.3132], ["H", "2i", 0.1714, 0.3897, 0.2341], ["H", "2i", 0.2536, 0.896, 0.909], ["H", "2i", 0.2347, 0.6581, 0.8137], ["H", "2i", 0.3132, 0.2864, 0.9859], ["H", "2i", 0.3267, 0.4714, 0.4896], ["H", "2i", 0.3507, 0.07, 0.6637], ["H", "2i", 0.3831, 0.7929, 0.7979], ["H", "2i", 0.4255, 0.8245, 0.5588], ["H", "2i", 0.4003, 0.3217, 0.4553], ["H", "2i", 0.4352, 0.8229, 0.3951], ["H", "2i", 0.4356, 0.5515, 0.2845], ["H", "2i", 0.473, 0.7202, 0.1254], ["H", "2i", 0.4843, 0.3838, 0.2375], ["H", "2i", 0.494, 0.043, 0.7483], ["Gd", "2i", 0.0891, 0.7257, 0.3176], ["C", "2i", 0.0313, 0.4433, 0.4525], ["C", "2i", 0.0825, 0.0417, 0.5587], ["C", "2i", 0.1681, 0.1689, 0.1976], ["C", "2i", 0.226, 0.3248, 0.0283], ["C", "2i", 0.406, 0.432, 0.2879], ["C", "2i", 0.4184, 0.4387, 0.4493], ["P", "2i", 0.2433, 0.5154, 0.0118], ["P", "2i", 0.2624, 0.0304, 0.1493], ["O", "2i", 0.03, 0.327, 0.4873], ["O", "2i", 0.081, 0.48, 0.3474], ["O", "2i", 0.1063, 0.1582, 0.6734], ["O", "2i", 0.1523, 0.4733, 0.8506], ["O", "2i", 0.1586, 0.8878, 0.1798], ["O", "2i", 0.1815, 0.9833, 0.5269], ["O", "2i", 0.1882, 0.5962, 0.1382], ["O", "2i", 0.2401, 0.9937, 0.9753], ["O", "2i", 0.2704, 0.7585, 0.7951], ["O", "2i", 0.3614, 0.7891, 0.4553], ["O", "2i", 0.4227, 0.6204, 0.0304], ["O", "2i", 0.4361, 0.1043, 0.2378], ["O", "2i", 0.4629, 0.1248, 0.7279]], "relaxed_in": "r²SCAN+rVV10", "starting_structure": "a measured one from the Crystallography Open Database"}, "ground_state": {"method": "r²SCAN+rVV10", "program": "dft", "energy_above_hull_meV_per_atom": 134, "magnetic_order": "ferromagnetic", "kind_of_order_is_decided_in_this_method": false}, "notes_on_the_results": {"notes": ["Every transition is moved up by 1.36 eV, which makes the least direct gap 5.57 eV, as in HSE06. That is also its band gap, to within 0.02 eV.", "The transition across r²SCAN+rVV10's least direct gap, at Γ, is forbidden or nearly so: its Kane energy 2|p|²/m is under 0.01 eV. The first transition at that point whose mean Kane energy is 1 eV or more lies 1.24 eV higher.", "Direct absorption that is under 1 per μm, but can still matter in a thick piece, begins at the least direct gap of 5.57 eV.", "Some polarisation reaches 1 per μm at 5.65 eV, but from 5.75 to 6.07 eV none does, and only at 6.71 eV do they all. The first polarisation lies at 29° from c and the last at 44° from a, 87° apart. In between, the strongest absorption falls back to 0.01 per μm, at 5.91 eV.", "Up to 13 eV, the mean ε₂, smoothed by 0.1 eV, has peaks of 0.98 at 6.8 eV and 2.0 at 9.6 eV.", "A weaker band lies below the main absorption, and the onset at 1 per μm may be either's.", "The onsets share the error of HSE06's gap. In our tests on crystals other than halides to which it gave 4 to 6 eV, HSE06 missed 14 measured band gaps by 0.4 eV on average, nearly always too narrow, and 28 edges of absorption by as much, either way.", "The remaining notes are on the crystal's structure and ground state.", "The magnetic order is undecided, since the lowest states are too close to rank with confidence."]}, "run_times": {"this_property": ["HSE06 single point with band energies (80 atoms, 8 k-points, bands at 5 k-points, spin-polarised): 78 s on 32 vCPUs (AMD EPYC).", "r²SCAN+rVV10 single point with independent-particle optics (80 atoms, 4×4×4 k-mesh, 367 bands, k·p interpolation between the k-points, spin-polarised): 5.4 min on 16 vCPUs (AMD EPYC).", "r²SCAN+rVV10 single point with independent-particle optics (80 atoms, 4×4×4 k-mesh, 1 k-point for the optics, 142 empty bands, spin-polarised): 6.4 min on 16 vCPUs (Intel Xeon).", "Together these used 3.8 vCPU-hours."]}}